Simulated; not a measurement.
{"formula": "Y4BiSbSe2", "space_group": "P2/m", "property": "electric field gradients and quadrupole couplings", "method": {"name": "r²SCAN+rVV10", "program": "dft", "known_error": "In our tests on 74 crystals, 83 quadrupole couplings of various elements lay typically 10% from the measured ones, and within 25% four times in five, though small ones can be far off."}, "notes": ["The gradients are for atoms at rest. Vzz is the tensor's principal value of largest size. A coupling is the size of eQVzz/h, for the isotope's tabulated quadrupole moment Q (Stone, IAEA, INDC(NDS)-0833, 2021, and for Bi arXiv:2503.19488). A site's number counts its element's sites in the structure's order. The gradients are calculated with harder PAW data than usual, which can change the gradients at elements other than Bi by about a tenth.", "Spin–orbit coupling is left out, which can move the gradients at and beside Bi and Sb. In our tests it moved some heavy elements' by next to nothing, and Bi's in Bi₂Se₃ by over half."], "caution": "Some of these results are doubtful; see the notes after them.", "structure": {"cell": {"a": 7.322, "b": 4.243, "c": 7.353, "beta": 109.54}, "sites": [["Y", "2m", 0.2626, 0, 0.75], ["Y", "2n", 0.2658, 0.5, 0.2594], ["Bi", "1a", 0, 0, 0], ["Sb", "1f", 0, 0.5, 0.5], ["Se", "1e", 0.5, 0.5, 0], ["Se", "1g", 0.5, 0, 0.5]], "relaxed_in": "r²SCAN+rVV10", "starting_structure": "a calculated one from the Alexandria database"}, "values": {"sites": {"Y1": {"Vzz_1e21_V_per_m2": 0.51, "asymmetry": 0.66}, "Y2": {"Vzz_1e21_V_per_m2": 0.32, "asymmetry": 0.91}, "Bi": {"Vzz_1e21_V_per_m2": 4.25, "asymmetry": 0.11, "Vzz_axis": "at 53° to its shortest bond (to Y)", "isotope": "209Bi", "quadrupole_coupling_size_MHz": 43.4, "highest_NQR_line_MHz": 7.22}, "Sb": {"Vzz_1e21_V_per_m2": 2.31, "asymmetry": 0.03, "isotope": "121Sb", "quadrupole_coupling_size_MHz": 30.3, "highest_NQR_line_MHz": 9.09}, "Se1": {"Vzz_1e21_V_per_m2": -3.83, "asymmetry": 0.09}, "Se2": {"Vzz_1e21_V_per_m2": -3.44, "asymmetry": 0.05}}}, "ground_state": {"method": "r²SCAN+rVV10", "program": "dft", "energy_above_hull_meV_per_atom": 16, "magnetic_order": "none"}, "notes_on_the_results": {"notes": ["At Bi, a coarser mesh of k-points changes the gradient by 10%.", "By Löwdin's projections, Bi's p orbital along the axis of Vzz holds 1.33 electrons, and the two across it 1.31 each on average. These counts move charge from anions to cations, so they compare only between sites with like neighbours, and to about 0.03 electron. In our tests an imbalance of under 0.2 electron followed the gradient poorly.", "At Y1, Y2, Sb, Se1 and Se2, a coarser mesh of k-points may change the gradient by up to a quarter, or by 0.04 × 10²¹ V/m² where it is small.", "Where the asymmetry is near 1, Vzz's sign and axis say little."]}, "run_times": {"this_property": ["r²SCAN+rVV10 single point with electric field gradients, 2 runs (8 atoms, 800 eV cutoff): 51 s (864 k-points) and 1.7 min (1,936 k-points) on 16 vCPUs (AMD EPYC).", "r²SCAN+rVV10 single point (8 atoms, 420 k-points): 16 s on 16 vCPUs (AMD EPYC).", "Together these used 45 vCPU-minutes."]}}